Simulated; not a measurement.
{"formula": "BaAu2InSn", "space_group": "P4/nmm", "property": "surface energy and work function", "of": {"face": "(0 0 1)", "terminations": ["half a plane of Ba, with In at 1.40 Å beneath it as cut", "half a plane of Ba, with Au at 1.36 Å beneath it as cut"]}, "method": {"name": "r²SCAN on a slab", "program": "dft", "known_error": "In our r²SCAN tests, work functions were 0.2 eV too low on average and up to 0.7 (37 faces of 16 crystals), and five elements' mean surface energies within 21% of measurement; compounds' are untested."}, "notes": ["The surface stress is rough: in our test on one face of a metal, it went from 0.8 to 1.9 N/m with the mesh and the thickness.", "The cut leaves half of one plane on each side, and a face that ends in a whole plane can have very different values.", "The cut breaks 16.3 Ba–Au (3.64 to 3.75 Å), 10.2 Ba–In (3.77 to 3.93 Å), 8.2 Ba–Sn (3.69 Å) and 4.1 Au–In (2.76 Å) bonds per nm², for the two new faces together.", "The slab's two sides differ, so its energy and stress are their means, and any pair of numbers is in the order of the terminations.", "The slab is bare and stoichiometric. A learned potential (PET-OMat) chose its cut and starting positions, from which r²SCAN relaxed it, with its middle held. A reconstruction may have been missed, and no other thickness was tried.", "The values leave out spin–orbit coupling."], "structure": {"origin_choice": 2, "cell": {"a": 4.949, "c": 10.815}, "sites": [["Ba", "2c", 0.25, 0.25, 0.2467], ["Au", "2a", 0.75, 0.25, 0], ["Au", "2c", 0.25, 0.25, 0.6276], ["In", "2c", 0.25, 0.25, 0.8831], ["Sn", "2b", 0.75, 0.25, 0.5]], "relaxed_in": "r²SCAN", "starting_structure": "a calculated one from the Open Quantum Materials Database", "slab": {"atoms": 40, "thickness_A": 21.6, "surface_cell": {"a": 7.0, "b": 7.0, "gamma": 90.0}}}, "values": {"mean_surface_energy_J_per_m2": 0.78, "work_function_eV": [2.17, 1.78], "mean_tensile_surface_stress_averaged_over_directions_N_per_m": -0.2, "outer_atoms_move_out_from_slab_middle_A": [{"Ba": -0.32}, {"Ba": -0.33}]}, "ground_state": {"method": "r²SCAN", "program": "dft", "energy_above_hull_meV_per_atom": 23, "magnetic_order": "none"}, "notes_on_the_results": {"notes": ["Another cut of this face gives 0.79 J/m², as the mean of its two sides."]}, "run_times": {"this_property": ["The learned potential PET-OMat, first guess at the structure, which DFT may not use (10 atoms): 9 s on 4 vCPUs (AMD EPYC).", "The learned potential PET-OMat, screening and relaxations of candidate slabs, 3 runs (at most 112 atoms): from 27 s (1 face) to 7.2 min (13 faces) on 16 vCPUs (AMD EPYC), summing to 8.6 min.", "r²SCAN relaxation in a fixed cell, 4 runs (cell with vacuum): from 66 s (20 atoms, 64 k-points, 4 steps) to 1.7 min (40 atoms, 18 k-points, 5 steps) on 16 vCPUs (Intel Xeon), summing to 5.5 min.", "r²SCAN single point, 8 runs: from 7 s (10 atoms, 726 k-points) to 1.7 min (40 atoms, 40 k-points, cell with vacuum) on 16 vCPUs, summing to 6.8 min.", "Together these used 5.6 vCPU-hours.", "These runs were for 4 cuts of its faces together."]}}